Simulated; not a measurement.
{"formula": "SrBiO3", "space_group": "P2_1/c", "property": "pair of antisites", "of": {"defect": "Bi and Sr on each other's sites", "charge": 0}, "method": {"name": "r²SCAN supercell, relaxed in a fixed cell", "program": "dft", "known_error": "It wasn't checked against measurement; in seven tests a larger cell changed it by up to 0.34 eV, and may change it by more where the two atoms aren't neighbours or leave their sites."}, "notes": ["Two nearby atoms of unlike elements, from among Bi and Sr, were exchanged in a supercell of 80 atoms that repeats every 11.9 Å, and all atoms were relaxed in the fixed cell.", "Only the neutral defect was calculated, though in a crystal with a gap a charged one may cost less.", "An element's sites are numbered in the order in which the structure lists them.", "The values leave out spin–orbit coupling.", "The remaining notes are on the crystal's structure and ground state.", "With spin–orbit coupling a gap in r²SCAN is usually too narrow, so it needn't be nearer the real one than the gap without."], "caution": "The crystal's structure or ground state is in some doubt; see the notes after the results.", "values": {"energy_to_exchange_two_nearby_atoms_eV": 0.57}, "structure": {"cell": {"a": 5.948, "b": 6.128, "c": 10.362, "beta": 124.94}, "sites": [["Sr", "4e", 0.2365, 0.0502, 0.7507], ["Bi", "2a", 0, 0, 0], ["Bi", "2d", 0.5, 0, 0.5], ["O", "4e", 0.1298, 0.2154, 0.4413], ["O", "4e", 0.2344, 0.6932, 0.4476], ["O", "4e", 0.3419, 0.0417, 0.2376]], "relaxed_in": "r²SCAN", "starting_structure": "a measured one from the Crystallography Open Database"}, "ground_state": {"method": "r²SCAN", "program": "dft", "energy_above_hull_meV_per_atom": 0, "magnetic_order": "none"}, "notes_on_the_results": {"notes": ["The cheapest pair is Bi2–Sr (3.61 Å), whose exchange takes 0.57 eV.", "The mean distance to the atoms that were nearest to each site goes from 2.32 to 2.43 Å with Sr on Bi2's site and from 2.59 to 2.50 Å with Bi on Sr's site. The distances that shorten by 0.4 Å or more, to under 3.6 Å, are 2 O–O from 4.04 to 3.36 Å.", "The crystal's gap in r²SCAN is 0.72 eV, and the swap leaves no level deep in it, and no free electrons or holes.", "A learned potential (PET-OMat) gave DFT its first guesses, and found no other low minimum by pushing the atoms around this pair, leaving aside any in which it goes back. Also relaxed: Bi2–Sr (3.74 Å), 0.01 eV higher; Bi2–Sr (3.98 Å), 0.02 eV higher; Bi2–Sr (3.48 Å), 0.02 eV higher. Further pairs were relaxed only with that potential, which puts Bi1–Sr (3.48 Å), Bi1–Sr (3.74 Å), Bi1–Sr (3.59 Å) and Bi1–Sr (3.99 Å) higher, though it can misrank them.", "The remaining notes are on the crystal's structure and ground state.", "Learned potentials relaxed some other structures of this formula and put them higher, and DFT didn't calculate them, so one may still be lower.", "At its size, the gap in r²SCAN is typically 20 to 40% too narrow, by our tests, and can be under half the real one."]}, "run_times": {"this_property": ["The learned potential PET-OMat, relaxations of a supercell with an antisite pair (80 atoms, 8 defect positions): 68 s on 16 vCPUs (AMD EPYC).", "r²SCAN relaxation in a fixed cell, 6 runs (80 atoms, 2×2×2 k-mesh): from 3.2 min (8 steps) to 9.6 min (11 steps) on 16 vCPUs, summing to 37 min.", "r²SCAN single point, 15 runs: from 13 s (20 atoms, 144 k-points) to 7.8 min (80 atoms, 36 k-points) on 16 vCPUs, summing to 43 min.", "r²SCAN single point (20 atoms, 32 k-points): 18 s on 4 vCPUs (Intel Xeon).", "Together these used 22 vCPU-hours.", "Its runs, timed or not, include those on the perfect crystal."]}}